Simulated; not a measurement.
{"formula": "Dy2O3", "space_group": "P-3m1", "property": "surface energy and band edges", "of": {"face": "(0 1 -1 1)", "termination": "O, with Dy at 0.63 Å beneath it as cut"}, "method": {"name": "r²SCAN on a slab, with HSE06 for the band edges that are marked so", "program": "our DFT code", "known_error": "In our tests on ten faces, ionisation energies were on average 0.4 eV off in HSE06 and 0.8 in r²SCAN, and up to 1.1 and 1.7 too low (MgO), and seven faces' affinities 0.3 and 0.4 eV off on average, and up to 0.9 and 1.2; the surface energy is untested."}, "notes": ["The band edges are the crystal's own, and leave out the face's states in the gap.", "The cut breaks 16.5 Dy–O (2.20 to 2.56 Å) bonds per nm², for the two new faces together.", "The band edges leave out the 4f levels of Dy, which may really lie in the gap and set the ionisation energy or the affinity.", "The slab is bare and stoichiometric. A learned potential (PET-OMat) chose its cut and starting positions, from which r²SCAN relaxed it, with its middle held. A reconstruction may have been missed.", "The remaining notes are on the crystal's structure and ground state.", "Dy is calculated as trivalent, with its 4f electrons held in the core, so their moment and levels are left out. Its PAW file is pslibrary's, regenerated with an added f projector that was set by agreement with VASP.", "The gap in r²SCAN is usually too narrow, but the 4f levels that are left out, above all Pr's and Tb's, can really lie inside a wide gap, and make the real one narrower still."], "caution": "Some of these results are doubtful; see the notes after them.", "structure": {"cell": {"a": 3.656, "c": 5.808}, "sites": [["Dy", "2d", "1/3", "2/3", 0.2491], ["O", "1a", 0, 0, 0], ["O", "2d", "1/3", "2/3", 0.6459]], "relaxed_in": "r²SCAN", "starting_structure": "a calculated one from the Open Quantum Materials Database", "slab": {"atoms": 40, "thickness_A": 22.2, "surface_cell": {"a": 3.66, "b": 6.86, "gamma": 105.4}}}, "values": {"surface_energy_J_per_m2": 1.08, "ionisation_energy_eV": 5.75, "electron_affinity_eV": 1.04, "ionisation_energy_hse06_eV": 6.39, "electron_affinity_hse06_eV": 0.64, "gap_at_face_eV": 4.33, "empty_surface_states_below_conduction_bottom_eV": 0.38, "tensile_surface_stress_averaged_over_directions_N_per_m": 2.4, "outer_atoms_move_out_from_slab_middle_A": {"O": 0.0}}, "ground_state": {"method": "r²SCAN", "program": "our DFT code", "energy_above_hull_meV_per_atom": 44, "magnetic_order_without_4f_moments": "none"}, "notes_on_the_results": {"notes": ["The lowest of the face's empty states lies only 1.42 eV under the vacuum level, and so may reach well outside the face.", "The remaining notes are on the crystal's structure and ground state.", "The crystal lies 44 meV per atom above another structure of this formula, one from the Materials Project in space group Ia-3."]}, "run_times": {"this_property": ["The learned potential PET-OMat, first guess at the structure, which DFT may not use (5 atoms): 8 s on 4 vCPUs (AMD EPYC).", "The learned potential PET-OMat, screening and relaxations of candidate slabs, 3 runs (at most 128 atoms): from 27 s (1 face) to 2.3 min (12 faces) on 16 vCPUs (Intel Xeon), summing to 4.8 min.", "Our DFT code, r²SCAN relaxation in a fixed cell, 3 runs (cell with vacuum): from 7 s (20 atoms, 25 k-points, 2 steps) to 37 s (30 atoms, 15 k-points, 5 steps) on 4 vCPUs (Intel Xeon 6975P-C), summing to 54 s.", "Our DFT code, r²SCAN relaxation in a fixed cell, 3 runs (cell with vacuum): from 18 s (40 atoms, 15 k-points, 4 steps) to 57 s (80 atoms, 10 k-points, 6 steps) on 16 vCPUs (AMD EPYC), summing to 1.8 min.", "Our DFT code, r²SCAN single point, 8 runs: from 3 s (5 atoms, 180 k-points) to 75 s (30 atoms, 18 k-points, cell with vacuum) on 4 vCPUs, summing to 2.6 min.", "Our DFT code, r²SCAN single point, 4 runs (cell with vacuum): from 15 s (60 atoms, 4 k-points) to 38 s (80 atoms, 12 k-points) on 16 vCPUs (AMD EPYC), summing to 99 s.", "Our DFT code, r²SCAN single point with band energies, 3 runs: from 3 s (5 atoms, 144 k-points, bands at 1 k-point) to 17 s (20 atoms, 36 k-points, bands at 16 k-points, cell with vacuum) on 4 vCPUs (AMD EPYC), summing to 25 s.", "Our DFT code, r²SCAN single point with band energies, 2 runs (cell with vacuum): 27 s (40 atoms, 18 k-points, bands at 32 k-points) and 63 s (80 atoms, 12 k-points, bands at 26 k-points) on 16 vCPUs (AMD EPYC).", "Our DFT code, HSE06 single point with band energies (5 atoms, 100 k-points, bands at 3 k-points): 18 s on 16 vCPUs (AMD EPYC).", "Our DFT code, HSE06 single point, 3 runs (cell with vacuum): from 23 s (15 atoms, 16 k-points) to 18 min (60 atoms, 4 k-points) on 16 vCPUs (AMD EPYC), summing to 22 min.", "Together these used 8.9 vCPU-hours.", "These runs were for 3 cuts of its faces together."]}}